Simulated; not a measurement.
{"formula": "Fe3C", "space_group": "Pnma", "property": "relaxed structure and ground state", "method": {"name": "PBEsol", "program": "dft", "in_general": "The crystal is relaxed with density functional theory in a plane-wave PAW code, using PBEsol, a GGA functional, with spin. DFT starts from a learned potential's guess (PET-MAD or PET-OMat) where that lies near the starting structure, and from the starting structure too where the guess goes far. A few collinear magnetic orders are tried wherever a moment survives, and the relaxation keeps the starting symmetry unless such an order lowers it. All this is at 0 K, for perfectly ordered crystals, without zero-point energy, spin–orbit coupling, a Hubbard U or long-range dispersion forces."}, "structure": {"cell": {"a": 4.934, "b": 6.681, "c": 4.369}, "sites": [["Fe", "4c", 0.0366, 0.25, 0.1615], ["Fe", "8d", 0.1792, 0.0681, 0.668], ["C", "4c", 0.3808, 0.25, 0.9325]], "relaxed_in": "PBEsol", "starting_structure": "a measured one from the Crystallography Open Database", "before_relaxation": {"space_group": "Pnma", "cell": {"a": 5.092, "b": 6.741, "c": 4.527}, "sites": [["Fe", "4c", 0.0388, 0.25, 0.1578], ["Fe", "8d", 0.1834, 0.0689, 0.6656], ["C", "4c", 0.3764, 0.25, 0.9426]]}}, "values": {"volume_Å3_per_atom": 9.0, "density_g_per_cm3": 8.28, "formation_energy_eV_per_atom": -0.01, "band_gap_eV": 0.0, "magnetic_order": "ferromagnetic", "net_spin_moment_μB_per_formula_unit": 4.89, "largest_atomic_spin_moment_μB": 1.72}, "measured": ["Measured at an unlisted temperature: a = 5.092 Å, b = 6.741 Å and c = 4.527 Å (Fruchart et al., Journal of Solid State Chemistry, 1984; COD 1008725). The relaxed volume is 7.3% smaller. In the measured cell, the relaxed fractional coordinates put every atom within 0.06 Å of its measured place."], "notes_on_the_results": {"notes": ["Relaxed Fe₃C: space group Pnma, 16 atoms in the primitive cell, 9.00 Å³ per atom, 8.28 g/cm³", "Neighbours: Fe1 has 2 C at 1.93 and 1.97 Å (144° apart) and 12 Fe at 2.49 to 2.62 Å. Fe2 has 3 C (1 at 1.95, 1 at 1.96 and 1 at 2.38 Å, the nearest two 97° apart) and 11 Fe at 2.43 to 2.62 Å. C has 8 Fe (6 at 1.93 to 1.97 and 2 at 2.38 Å).", "Formation energy: −0.010 eV per atom, from hcp Fe (space group P6_3/mmc, antiferromagnetic in PBEsol, unlike the real metal; PBEsol puts this form 37 meV per atom lower than bcc Fe) and graphite (space group P6_3/mmc).", "Magnetism: ferromagnetic, with a net moment of 4.89 μB per formula unit (μ₀M = 1.582 T). The moments within atomic spheres, whose radii are about 0.4 of each atom's shortest bond and so grow with it, are Fe1 1.72, Fe2 1.52, C −0.11 μB.", "This is the lowest state found from 16 collinear starts. On the structure relaxed from parallel spins, rougher runs with fewer k-points give the states these energies in meV per Fe, by the share of pairs that are opposed: parallel, 0; all of Fe2–Fe2 at 2.47 Å and all of Fe1–Fe2 at 2.49 Å (0.9 to 1.4 μB on Fe), +50; none of Fe2–Fe2 at 2.47 Å and all of Fe1–Fe2 at 2.49 Å (0.9 to 1.3 μB on Fe), +59. With each relaxed and with the full k-points, the best other state lies 37 meV per Fe higher. The list leaves out further states, from +61 up.", "Band gap (PBEsol): none, so it is a metal. The density of states at the Fermi level, averaged over about 0.1 eV, is 0.87 per eV per atom. Its spin polarisation is 13%, in favour of the minority spin."]}, "run_times": {"this_calculation": ["PBEsol single point, 12 runs (16 atoms): from 10 s (240 k-points, light settings) to 2.8 min (240 k-points, spin-polarised, light settings) on 4 vCPUs, summing to 20 min.", "PBEsol single point, 7 runs (spin-polarised): from 13 s to 4.0 min (both of those: 16 atoms, 240 k-points, light settings) on 16 vCPUs, summing to 6.7 min.", "PBEsol relaxation, 2 runs (16 atoms, spin-polarised, 7 steps): 81 s (240 k-points) and 2.3 min (280 k-points) on 16 vCPUs (AMD EPYC).", "PBEsol single point, with its SCF unconverged (16 atoms, 240 k-points, spin-polarised, light settings): 7.6 min on 4 vCPUs (AMD EPYC).", "PBEsol single point with band energies (16 atoms, 560 k-points, bands at 270 k-points, spin-polarised): 44 s on 16 vCPUs (AMD EPYC).", "Together these used 4.8 vCPU-hours."]}}